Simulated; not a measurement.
{"formula": "Zr2Pd9Au", "space_group": "P4/mmm", "property": "Mössbauer parameters", "of": {"nucleus": "197Au"}, "method": {"name": "r²SCAN", "program": "dft", "known_error": "Those of linear gold(I) were 11 to 38% too small, and those of square-planar gold(III) up to 1.9 mm/s off, most of all where the measured one is near zero."}, "notes": ["Spin–orbit coupling is left out, which can move the gradients at and beside Au. In our tests it moved some heavy elements' by next to nothing, and Bi's in Bi₂Se₃ by over half."], "structure": {"cell": {"a": 3.989, "c": 11.986}, "sites": [["Zr", "2g", 0, 0, 0.3286], ["Pd", "1c", 0.5, 0.5, 0], ["Pd", "2e", 0, 0.5, 0.5], ["Pd", "2h", 0.5, 0.5, 0.3358], ["Pd", "4i", 0, 0.5, 0.1711], ["Au", "1a", 0, 0, 0]], "relaxed_in": "r²SCAN", "starting_structure": "a calculated one from the Alexandria database"}, "values": {"sites": {"Au": {"isomer_shift_mm_per_s": null, "quadrupole_splitting_mm_per_s": 0.44, "Vzz_1e21_V_per_m2": 4.11, "asymmetry": 0, "Vzz_axis": "along c"}}}, "ground_state": {"method": "r²SCAN", "program": "dft", "energy_above_hull_meV_per_atom": 0, "magnetic_order": "none"}, "notes_on_the_results": {"notes": ["The parameters are for atoms at rest. Velocities are for the γ ray of 77.3 keV. The splitting has the sign of eQVzz, for the ground level's tabulated quadrupole moment Q of +547 mb (Stone, IAEA, INDC(NDS)-0833, 2021).", "At Au the isomer shift comes out as +1.83 mm/s.", "At Au, a coarser mesh of k-points changes the quadrupole splitting by 0.03 mm/s.", "By Löwdin's projections in the DFT code, Au's d orbitals hold 9.72 electrons, and dxy + dx²−y² − (dxz + dyz)/2 − dz² is 0.00, with z along the axis of Vzz. These counts move charge from anions to cations, so they compare only between sites with like neighbours, and to about 0.03 electron. A positive imbalance makes Vzz more positive, but uneven p orbitals, which aren't counted, often outweigh it.", "The isomer shift is against a source in Pt, from the density at the nucleus by a straight line that is fitted to the measured shifts of 12 sites. It misses those by nearly a fifth of their range, so the shift isn't given as a value."]}, "run_times": {"this_property": ["r²SCAN single point with electric field gradients (12 atoms, 968 k-points): 63 s on 4 vCPUs (Intel Xeon).", "r²SCAN single point with electric field gradients on a coarser k-mesh as a check (12 atoms, 486 k-points): 21 s on 4 vCPUs (Intel Xeon).", "r²SCAN single point (12 atoms, 486 k-points): 33 s on 4 vCPUs (AMD EPYC).", "Together these used 7.8 vCPU-minutes."]}}